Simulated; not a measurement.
{"formula": "Sc2Mg2PtCuZn2", "space_group": "P-4m2", "property": "optical response and colour of a metal", "method": {"name": "r²SCAN", "program": "dft", "known_error": "In our tests on 21 metals, its reflectance near 633 nm missed the measured one by 4 percentage points in the median, but by 19 to 28 in copper, TiN and AuAl₂, and in an earlier test by 38 in VN."}, "notes": ["The spectrum is that of independent particles, without local fields or spin–orbit coupling. The free electrons' damping isn't calculated, but taken as 0.1 eV. The transitions between bands are smeared by 0.1 eV, and their lifetimes, which would smooth peaks and dips, are left out.", "A reflectance is a flat surface's at normal incidence, and the colour is that of its mirror reflection in daylight. They and ε are means over polarisations. The film is free-standing and has that mean ε, and the sunlight is AM1.5G. The sphere is far smaller than the wavelength, and a value for a range is a mean over photon energy. The dip is the lowest clear local minimum from 390 to 750 nm, and its place is only rough.", "The lowest plasmon is taken as the first energy at which ε₁ rises through zero with an ε₂ under 2, or under 5 if that zero is sharp. The strongest peak of energy loss can lie far higher. Over 8 eV ε₁ often grazes zero, so the plasmon can be many eV wide, and another zero could have counted. Its energy hasn't been tested against measurement."], "structure": {"cell": {"a": 4.564, "c": 6.473}, "sites": [["Sc", "2g", 0, 0.5, 0.2488], ["Mg", "2g", 0, 0.5, 0.7478], ["Pt", "1a", 0, 0, 0], ["Cu", "1c", 0.5, 0.5, 0.5], ["Zn", "1b", 0.5, 0.5, 0], ["Zn", "1d", 0, 0, 0.5]], "relaxed_in": "r²SCAN", "starting_structure": "a calculated one from the Open Quantum Materials Database"}, "values": {"unscreened_plasma_energy_of_free_electrons_eV": 5.2, "least_unscreened_plasma_energy_over_polarisations_eV": 5.13, "polarisation_of_plasmon_and_onset": "none, as they are those of the mean ε", "lowest_plasmon_eV": 12.99, "interband_onset_eV": null, "reflectance_percent": {"450 nm": 36, "550 nm": 42, "633 nm": 58, "650 nm": 62}, "permittivity_at_633_nm": {"ε1": -5.6, "ε2": 7.3}, "dip_in_reflectance": {"wavelength_nm": 450, "reflectance_percent": 36}, "interband_ε2": {"0.5 eV": 102, "0.75 eV": 54, "1 eV": 28, "1.25 eV": 18, "1.5 eV": 11, "2 eV": 6.9, "3 eV": 9.2, "5 eV": 8.1}, "plasmonic_quality_−ε1/ε2_at_633_nm": 0.76, "colour_CIELAB": {"L*": 73, "a*": 8, "b*": 10, "C*": 13}, "sunlight_absorbed_by_an_opaque_piece_percent": 35, "daylight_through_a_10_nm_film_percent": 47, "width_of_hyperbolic_range_eV": 0.0, "absorption_of_a_small_sphere_in_water_um2_per_um3": {"400 to 700 nm": 27, "700 to 1350 nm": 4.7}, "mean_interband_ε2_from_800_to_2500_nm": 38}, "ground_state": {"method": "r²SCAN", "program": "dft", "energy_above_hull_meV_per_atom": 35, "magnetic_order": "none"}, "notes_on_the_results": {"notes": ["The free electrons' plasma energy is 5.20 eV (5.2 across c and 5.1 along c). The mean ε₁ first rises through zero at 2.53 eV, but with an ε₂ of 8.2 that is too damped to count as a plasmon. The lowest zero that is sharp, or has little loss, is the plasmon at 12.99 eV.", "Up to 8 eV, the mean ε₂ of the transitions between bands has local peaks of 12 at 3.8 eV and 10 at 5.4 eV. It is already over 1 at 0.3 eV, the lowest energy that is looked at, so no onset is given. A clear window, in which it stays under 1 just above the plasmon, is looked for only where the plasmon lies under 5 eV.", "Between 0.5 and 5 eV, a small sphere of it in water absorbs with its most prominent peak at 2.12 eV, where its cross-section for each volume is 31 μm² per μm³ and ε is −3.0 + 7.3i. By 5 eV that cross-section has risen further, to 58. The sphere's plasmon needs ε₁ near −3.5 and a small ε₂.", "From 3.79 eV to 3.88 eV, ε₁ is negative for one polarisation and positive for another, and that is the widest of several such stretches. But to count as hyperbolic it has to be larger in size than ε₂ in both, and no such range is 0.05 eV wide. Within that stretch it comes nearest at 3.84 eV, where ε is −0.56 + 12i across c and 0.68 + 12i along c."]}, "run_times": {"this_property": ["r²SCAN single point with independent-particle optics (8 atoms, 490 k-points, 245-point k-mesh for the optics, 110 bands, k·p interpolation between the k-points): 74 s on 4 vCPUs (AMD EPYC)."]}}